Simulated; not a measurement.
{"formula": "KNaGdTaO5", "space_group": "P4/nmm", "property": "vacancy", "of": {"defect": "Ta vacancy", "charge": 0}, "method": {"name": "r²SCAN supercell, relaxed in a fixed cell", "program": "dft", "known_error": "In 25 pure metals the vacancy's energy was 0.3 eV from the measured one on average and up to 1.1 eV off, and five vacancies other than O's in compounds with a gap were 0.2 to 1.1 eV too low; no alloy or metallic compound was checked, and of magnetic compounds only two oxides, whose O vacancies were 0.3 and 0.9 eV too high."}, "notes": ["It is in a ferromagnetic supercell of 72 atoms that repeats every 11.3 Å.", "In the compound the chemical potential of Ta is at most its element's, and wherever it is lower, the vacancy costs less by as much.", "Only the neutral defect was calculated, though in a crystal with a gap a charged one may cost less.", "The values leave out spin–orbit coupling.", "The remaining notes are on the crystal's structure and ground state.", "In a wide-gap oxide of Ti, V, Nb, Ta, Mo or W, the gap in r²SCAN is typically 0 to 15% below the measured edge of absorption, by our tests.", "r²SCAN can choose the wrong magnetic order, or give one to a crystal that really has none."], "caution": "Some of these results are doubtful; see the notes after them.", "structure": {"origin_choice": 2, "cell": {"a": 5.666, "c": 8.215}, "sites": [["K", "2a", 0.75, 0.25, 0], ["Na", "2c", 0.25, 0.25, 0.2413], ["Gd", "2b", 0.75, 0.25, 0.5], ["Ta", "2c", 0.25, 0.25, 0.7394], ["O", "2c", 0.25, 0.25, 0.9641], ["O", "8j", 0.018, 0.018, 0.6677]], "relaxed_in": "r²SCAN", "starting_structure": "a calculated one from the Materials Project"}, "values": {"formation_energy_with_its_atom_put_in_its_element_eV": 14.76, "the_same_with_no_atom_moved_eV": 18.39, "element_as": "bcc Ta (space group Im-3m)", "change_of_net_moment_muB": 1.0}, "ground_state": {"method": "r²SCAN", "program": "dft", "energy_above_hull_meV_per_atom": 0, "magnetic_order": "ferromagnetic", "kind_of_order_is_decided_in_this_method": false}, "notes_on_the_results": {"notes": ["Relaxing moves the nearest atoms: 5 O by between 1.25 Å inwards and 0.35 Å outwards. That counts only the distance from the site, and the whole move is up to 2.54 Å. The distances that shorten by 0.4 Å or more, to under 3.6 Å, are 1 O–O from 3.72 to 1.33 Å, 2 K–O from 3.39 to 2.76 Å, 1 O–O from 3.06 to 1.36 Å, 2 K–O from 5.14 to 3.10 Å, 1 O–O from 3.06 to 2.25 Å and 4 O–O from 3.96 to 3.53 Å.", "The crystal's gap in r²SCAN is 3.72 eV, and the vacancy leaves 1.0 empty states in it, about 1.1 eV above the valence band.", "Many real oxides, nitrides and halides trap a hole on one or two anions beside a cation's vacancy, and a functional without exact exchange tends to spread it. So such a vacancy's empty levels may lie much deeper in the gap, and nothing here shows that it is a shallow acceptor.", "A learned potential (PET-OMat) gave DFT its first guess. It also pushed the atoms around this vacancy to look for other minima, and the lowest that it reached in that way led DFT to the form that counts. Such a search can miss a still lower one. Seven further starting structures for DFT had a new bond or two between the vacancy's anions, or one anion moved into the empty site. Those gave no clearly lower form. Also relaxed: the same site from a starting structure with bonded anions, 0.06 eV higher (its largest move is O's 1.67 Å, its shortest new contact is O–O at 1.33 Å and its highest filled level lies about 0.7 eV above the valence band); the same site from a starting structure with an anion in the empty site, 0.16 eV higher (its largest move is O's 1.84 Å and its shortest new contact is O–O at 1.36 Å); the same site from a starting structure with an anion in the empty site, 0.51 eV higher (its largest move is O's 1.52 Å and its shortest new contact is O–O at 1.33 Å); the same site from a starting structure with bonded anions, 0.58 eV higher; the same site from a starting structure with bonded anions, 1.01 eV higher; the same site from a starting structure with bonded anions, 1.58 eV higher; the same site from a starting structure with bonded anions, 1.62 eV higher; the same site from the undistorted crystal, 2.65 eV higher.", "The remaining notes are on the crystal's structure and ground state.", "The magnetic order is undecided, since the lowest states are too close to rank with confidence.", "The gap depends on the order: in r²SCAN and on the same k-points, another state, with opposed spins and no net moment, has a gap that is 0.31 eV wider."]}, "run_times": {"this_property": ["The learned potential PET-OMat, relaxations of a supercell with a vacancy (71 atoms, 1 defect position): 1.7 min on 16 vCPUs (AMD EPYC).", "r²SCAN relaxation in a fixed cell, 10 runs (2×2×2 k-mesh, spin-polarised): from 83 s (72 atoms, 7 steps) to 5.0 min (71 atoms, 27 steps) on 16 vCPUs, summing to 26 min.", "r²SCAN single point, 2 runs (18 atoms, spin-polarised): 18 s (32 k-points) and 22 s (64 k-points) on 4 vCPUs (AMD EPYC).", "r²SCAN single point, 4 runs (71 atoms, spin-polarised): from 36 s (2×2×2 k-mesh) to 2.0 min (16 k-points) on 16 vCPUs (AMD EPYC), summing to 5.7 min.", "Together these used 8.9 vCPU-hours.", "Its runs, timed or not, include those on the perfect crystal, but not any shared ones behind its element's energy."]}}